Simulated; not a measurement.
{"formula": "Zn3BeSe4", "space_group": "I-42m", "property": "point defect", "of": {"defect": "Be vacancy"}, "method": {"name": "HSE06 supercell at one k-point, with the atoms held where r²SCAN left them after a search in PBEsol, and corrected for its size", "program": "VASP 6.6.1, with our DFT code for the band gap and the permittivities, and pydefect 0.10.1 for the correction", "known_error": "This sort of defect wasn't checked systematically, but donors' levels deeper than 0.1 eV were 0.3 eV from measured ones on average, and anion vacancies' 0.5 eV; it binds localised holes less deeply than our study in r²SCAN, by up to 2 eV in the widest gaps."}, "notes": ["Charges from +4 to −2 were calculated, in a supercell of 48 atoms whose images lie 10.4 Å apart. There, at one mean-value k-point, away from Γ, VASP relaxed 35 defect structures with PBEsol, and then, with r²SCAN, the best at each charge that the defect held. A relaxation stops, often at its first step in the second functional, once it is predicted to gain under 4 meV more in the first or 8 meV in the second, and that gain is counted. One that runs out of steps may have up to 50 meV left. The size correction (after Kumagai and Oba) uses a static permittivity of 9.0 to 9.1 by axis.", "At a charge of 0 or above, the vacancy's holes can bond the anions around it in many ways. So further starting structures brought those anions together, or moved one towards the empty site. The most promising new structures, if any, were also relaxed in r²SCAN, and count where it finds them clearly lower. A still lower one isn't ruled out.", "The remaining notes are on the crystal's structure and ground state.", "The gap in r²SCAN is typically 20 to 30% too narrow, by our tests."], "caution": "Some of these results are doubtful; see the notes after them.", "values": {"host_band_gap_eV": 2.98, "stable_charges": null, "transition_levels": [{"charges": "+3/0", "above_valence_band_eV": null, "below_conduction_band_eV": null}, {"charges": "0/-1", "above_valence_band_eV": 0.73, "below_conduction_band_eV": 2.25}, {"charges": "-1/-2", "above_valence_band_eV": 0.95, "below_conduction_band_eV": 2.03}]}, "structure": {"cell": {"a": 5.542, "c": 11.049}, "sites": [["Zn", "2a", 0, 0, 0], ["Zn", "4d", 0, 0.5, 0.25], ["Be", "2b", 0, 0, 0.5], ["Se", "8i", 0.2342, 0.2342, 0.3815]], "relaxed_in": "r²SCAN", "starting_structure": "a calculated one from the Alexandria database"}, "ground_state": {"method": "r²SCAN", "program": "our DFT code", "energy_above_hull_meV_per_atom": 10, "magnetic_order": "none"}, "notes_on_the_results": {"notes": ["VASP then ran HSE06 on five of the defect's structures and on the perfect cell, with the atoms held. Those are the states that were stable in r²SCAN or might become so, and the hybrid hasn't tested any other charge. The valence-band top is the perfect cell's highest level, moved by r²SCAN's step from its k-point to the true top, and the gap of 3.0 eV is HSE06's by our DFT code.", "As the Fermi level rises through the gap, the defect's charge seems to go from +3 to 0, then −1, then −2. (+3/0) isn't settled: at a charge of +2, a further electron may well be held like the one before it, but this method can't show by how much. The charge of 0 may not be stable at all, since the state at a charge of +1 may lie lower. (0/−1) lies 0.73 eV above the valence-band top and 2.25 eV below the conduction-band bottom. (−1/−2) lies 0.95 eV above the valence-band top and 2.03 eV below the conduction-band bottom.", "Counting from the valence-band top, the study from r²SCAN's energies, in the same gap, has (+3/0) unsettled at 0.02 eV; (0/−1) unsettled at 0.42 eV; (−1/−2) at 1.01 eV. That study's energy at a charge of −1 isn't plain r²SCAN's, whose self-interaction tends to spread a carrier. The trapped hole's energy is taken from its orbital, as calculated in the same structure without that carrier.", "At a charge of −2, its 4 nearest Se (at first 2.25 Å away) move by under 0.05 Å on average. At a charge of −1, with one unpaired electron and 46% of the atoms' spin on two Se, its 4 nearest Se (at first 2.25 Å away) move by under 0.05 Å on average. At a charge of 0, its 4 nearest Se (at first 2.25 Å away) move by up to 0.4 Å inwards, and two Se have formed a bond of 2.43 Å. At a charge of +3, with one unpaired electron and 86% of the atoms' spin on four Se, one Se atom nearby moves 2.4 Å, into the empty site, and then has 3 Se at 2.47 to 2.51 Å.", "At a charge of −1 a carrier has a wide orbital, which in so small a cell gains up to 0.13 eV too much by exchange with itself, so it may be bound that much less. With self-interaction taken out, the study in r²SCAN traps a hole 1.01 eV from the valence-band top, at a charge of −1. Methods can differ by half an eV or more on such a carrier, even on one structure.", "These further numbers aren't settled. By HSE06's own states, at +3, 0, −1 and −2, (+3/0) lies 0.07 eV above the valence-band top.", "At a charge of +3 it has in effect become Se on Be's site beside a vacancy of Se. No barrier to that change was calculated, so a plain vacancy may persist, with other levels. Only the nearest neighbours are listed, so longer bonds may be left out.", "The charge −1 is stable by only 0.11 eV, which is within this method's error, so it may not be stable at all. HSE06 often makes so wide a gap too narrow, by a few tenths of an eV or, in the widest, by over 2 eV, so levels may lie further from one edge or both than is given, and one just inside the true gap may be missed."]}, "run_times": {"this_property": ["Our DFT code, r²SCAN single point (8 atoms, 75 k-points): 7 s on 4 vCPUs (AMD EPYC).", "Our DFT code, HSE06 single point (8 atoms, 75 k-points): 23 s on 16 vCPUs (AMD EPYC).", "Our DFT code, r²SCAN single point with band energies (8 atoms, 147 k-points, bands at 4 k-points): 8 s on 4 vCPUs (AMD EPYC).", "Our DFT code, r²SCAN DFPT Γ-point phonons, permittivity and Born charges with their ground state (8 atoms, 5×5×5 k-mesh, further k-points of its own for the field's response): 26 s on 16 vCPUs (AMD EPYC).", "pydefect, finite-size charge corrections, 44 runs: 2 to 4 s each on 4 vCPUs (AMD EPYC), summing to 1.7 min.", "Its runs, timed or not, include those on the perfect crystal, and the semilocal search for the defect's structures."]}}